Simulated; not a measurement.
{"film": "amorphous In–Ga–Zn oxide (In:Ga:Zn = 10:1:1)", "defect": "two H in an oxygen vacancy", "method": "Plane-wave PAW DFT in VASP 6.6.1, with the potentials In_d, Ga_d_GW, Zn, O and H, at 450 eV, in a periodic amorphous cell of about 72 metal atoms, made self-consistent at the one k-point (¼, ¼, ¼). Each run begins with a rough one in PBEsol, which in a charged cell gives a BRMIX warning, as it starts from neutral atoms. Every run is a single point at a structure that r²SCAN relaxed in our DFT code, in a cell that a learned potential had quenched. A defect's structure is a minimum from a search about one site. It needn't be the lowest there, nor its charge the stable one. The cell has one defect for about 100 O, and a uniform background cancels any charge. Its O are matched to the perfect film's by the least movement, which also names any vacant site, and a distance from the defect is from the nearest of that site and its H. r²SCAN and LAK are meta-GGAs, and HSE06 is a screened hybrid. A quadrupole coupling, as NMR sees it, is C_Q = eQV_zz/h, where V_zz is the largest principal value in size of the electric field gradient at the nucleus, with the atoms at rest and no spin. η is that tensor's asymmetry, from 0 to 1, and near 1 the sign of C_Q means little. Q is 2.85783 for ²H, −25.58 for ¹⁷O, 772 for ¹¹⁵In, 107 for ⁷¹Ga and 122 for ⁶⁷Zn, in mb (Pyykkö, Mol. Phys. 116, 1328, 2018), the last good to 8%. The cores are frozen, so their polarisation is left out. The atoms described are any H, any hydroxyl's O, the nearest metal to any H on metal and, where electrons are trapped, the nearby metal or pair of metals whose spheres gain most s electrons in r²SCAN. Beside an H, those must also match the metals that hold the electrons in our DFT code. If that leaves no O or no metal, the most changed one is added, which is that within 4 Å whose 1s level the defect moves most, up or down. In, Ga and Zn count as bonded to O within 2.65, 2.35 and 2.5 Å, and to H within 2.45, 2.2 and 2.25, and H to O within 1.3.", "film's_making": "The film is modelled by 7 cubic, periodic and stoichiometric cells of 177 atoms, with no surface and no hydrogen of their own. A learned potential cooled each from a melt, at 30 K/ps from 1,900 to 700 K, at no pressure. Most compositions were cooled more slowly, but those like this one then tend to crystallise. 1 more of this film's cells was dropped for beginning to crystallise. r²SCAN relaxed the cells to zero pressure, though a cube keeps a shear stress of about 1 GPa, and aged them: it put a vacancy (neutral, and +2) or a proton at each O, or a hydride beside each metal atom, relaxed, undid that and relaxed again, and kept any form that was over 0.04 eV lower with no O–O or metal–metal bond. A wider search can still find lower ones. A sputtered or ALD film isn't made so, and its structure may differ.", "known_errors": "Against PySCF's r²SCAN with all electrons in 11 small molecules, the gradients at In, Ga and Zn were on average 10 to 12% too small with the usual potentials, and 2 to 4% with semicore ones, which free the next s and p shells. With either they were about 4% too small at O, and 3% too large at H. In four cells of amorphous InGaZnO₄, semicore potentials raised In's by 10%, Ga's by 9% and Zn's by 4%. No value here is corrected for that. In five defects' cells with the usual potentials, a cutoff of 600 eV or four k-points moved an element's in r²SCAN by under 1% on average. No larger cell was tried, and no second code has repeated a film.", "lab_check": "Against seven measured couplings of Zn, Ga and O in crystalline oxides and hydroxides, r²SCAN's median miss was 20%, which misses our bar of 15%, LAK's 20% and HSE06's 18%. r²SCAN's were 20 to 26% too small at three Ga, 43% at the one Zn, and up to 17% too large at three O. With semicore potentials, which we tried afterwards, its median miss was 18%. We found none at In or H, or in a film.", "series": "Quadrupole couplings: pairs of H in oxygen vacancies in amorphous In–Ga–Zn oxide (In:Ga:Zn = 10:1:1)", "cell": {"name": "cell 1, site 141", "atoms_with_no_defect": "In60 Ga6 Zn6 O105", "side_Å": 13.34, "film's_density_g/cm³": 6.57}, "charge": "0", "hydrogen_is": "two H on metals", "metals_about_the_vacant_site_in_the_perfect_film": "In4", "atoms_within_4_Å_of_the_defect_or_described_below,_by_their_numbers_in_this_cell,_xyz_in_Å": "the vacant site: 0.45 0.26 -0.27; H 176: 0.00 0.00 0.00; H 177: 1.46 0.02 -2.00; In 39: 2.20 1.48 -1.23; In 12: 0.37 -1.45 -1.56; In 30: -1.31 1.26 0.84; In 24: 1.34 -0.65 1.52; O 140: 0.31 2.36 -2.10; O 119: -0.22 0.53 2.57; O 144: 4.08 0.37 -1.93; O 97: 2.96 0.32 0.60; O 134: 1.16 -2.35 -3.19; O 170: 1.85 1.04 -4.44; O 73: 1.91 -2.01 -0.20; O 100: -2.47 -0.64 1.05; O 166: -2.39 1.24 -1.04; O 101: -1.32 -0.66 -2.74; In 33: -2.60 -0.98 -1.05; In 18: 1.80 -1.05 -4.75; In 20: 3.90 -1.26 -0.68; O 116: -1.22 -2.67 -0.88; O 132: 0.13 -2.35 2.04; O 80: -0.35 3.17 0.59; In 51: 3.95 1.23 -3.83; O 114: 3.02 2.87 -2.76; In 38: -1.44 1.49 -3.04; In 1: -1.43 -1.29 3.12; In 25: 1.26 3.10 -3.98; O 126: 2.86 3.01 -0.01; O 127: 4.15 -2.63 -2.48; O 159: 3.95 -0.67 -4.90", "nuclei": [{"nucleus": "²H of atom 176", "is": "an H on metal", "neighbours_(and_how_many_O_each_metal_has)": "In at 2.00 Å (5 O), In at 2.13 Å (5 O), In at 2.16 Å (4 O); nearest O at 2.63 and 2.76 Å", "C_Q_MHz": {"r²SCAN": 0.027, "LAK": -0.029, "HSE06": -0.028}, "η": {"r²SCAN": 1.0, "LAK": 0.99, "HSE06": 1.0}}, {"nucleus": "²H of atom 177", "is": "an H on metal", "neighbours_(and_how_many_O_each_metal_has)": "In at 1.81 Å (5 O), In at 1.88 Å (4 O); nearest O at 2.61 and 2.64 Å", "C_Q_MHz": {"r²SCAN": 0.074, "LAK": 0.077, "HSE06": 0.076}, "η": {"r²SCAN": 0.15, "LAK": 0.15, "HSE06": 0.15}}, {"nucleus": "¹⁷O of atom 73", "is": "the most changed O within 4 Å", "neighbours_(and_how_many_O_each_metal_has)": "In at 2.11 Å (6 O), In at 2.13 Å (4 O), In at 2.18 Å (6 O), In at 2.26 Å (5 O)", "from_the_defect_Å": 2.7, "in_the_perfect_film": "In at 2.09 Å (6 O), In at 2.11 Å (5 O), In at 2.18 Å (6 O), In at 2.26 Å (6 O)", "moved_from_there_Å": 0.06, "in_the_perfect_film_in_r²SCAN": {"C_Q_MHz": -2.06, "η": 0.28}, "C_Q_MHz": {"r²SCAN": -1.94, "LAK": -1.74, "HSE06": -2.05}, "η": {"r²SCAN": 0.16, "LAK": 0.17, "HSE06": 0.19}}, {"nucleus": "¹¹⁵In of atom 30", "is": "the nearest metal to an H on metal", "neighbours": "O at 2.11, 2.16, 2.17, 2.17 and 2.23 Å; H at 2.00 Å; nearest metal In at 3.19 Å", "from_the_defect_Å": 2.0, "in_the_perfect_film": "O at 2.15, 2.16, 2.17, 2.18, 2.21 and 2.22 Å; nearest metal In at 3.20 Å", "moved_from_there_Å": 0.1, "in_the_perfect_film_in_r²SCAN": {"C_Q_MHz": -34, "η": 0.88}, "C_Q_MHz": {"r²SCAN": 77, "LAK": 76, "HSE06": 82}, "η": {"r²SCAN": 0.6, "LAK": 0.58, "HSE06": 0.59}}, {"nucleus": "¹¹⁵In of atom 39", "is": "the nearest metal to an H on metal", "neighbours": "O at 2.07, 2.22, 2.26, 2.29 and 2.30 Å; H at 1.81 Å; nearest metal In at 3.14 Å", "from_the_defect_Å": 1.81, "in_the_perfect_film": "O at 2.07, 2.07, 2.10, 2.15 and 2.28 Å; nearest metal In at 3.15 Å", "moved_from_there_Å": 0.38, "in_the_perfect_film_in_r²SCAN": {"C_Q_MHz": 138, "η": 0.49}, "C_Q_MHz": {"r²SCAN": -311, "LAK": -312, "HSE06": -323}, "η": {"r²SCAN": 0.59, "LAK": 0.58, "HSE06": 0.6}}], "other_atoms_within_4_Å": {"columns": "the atom (and its neighbours), its distance from the defect in Å, C_Q in MHz in the perfect film in r²SCAN, the same here in r²SCAN, LAK and HSE06, and η here in r²SCAN", "rows": ["In 12 (4 O and 2 H, was 5 O) 1.88 205 -133 -132 -138 0.89", "In 24 (5 O and 1 H, was 6 O) 2.13 178 213 212 223 0.91", "O 140 (In4) 2.61 2.52 -2.23 -2.17 -2.29 0.90", "O 119 (In4) 2.63 -1.34 -1.13 -0.97 -1.24 0.60", "O 144 (In4, was In3) 2.64 4.32 2.30 2.09 2.49 0.80", "O 97 (In4) 2.65 1.34 -1.55 -1.48 -1.60 0.73", "O 134 (In4, was In3) 2.67 3.79 2.74 2.45 2.95 0.60", "O 170 (In3) 2.68 -4.49 -4.50 -4.19 -4.75 0.99", "O 100 (In4) 2.76 2.08 1.86 1.70 1.98 0.39", "O 166 (In4) 2.89 -1.72 1.32 1.27 1.38 0.86", "O 101 (In4) 2.96 1.17 1.12 1.09 1.17 0.15", "In 33 (5 O) 2.97 190 177 174 185 0.79", "In 18 (6 O) 2.97 -194 -179 -177 -190 0.62", "In 20 (6 O) 3.05 -182 246 244 259 0.74", "O 116 (In3Zn) 3.06 2.15 2.54 2.33 2.71 0.36", "O 132 (In4) 3.11 -1.80 1.84 1.79 1.88 0.85", "O 80 (In4) 3.14 -1.45 -1.72 -1.59 -1.85 0.27", "In 51 (6 O) 3.31 111 130 130 137 0.90", "O 114 (In4) 3.34 -2.72 -2.48 -2.26 -2.63 0.68", "In 38 (6 O) 3.42 139 122 120 129 0.43", "In 1 (6 O) 3.66 -194 -194 -193 -202 0.65", "In 25 (6 O) 3.66 233 198 196 205 0.72", "O 126 (In4) 3.67 2.37 2.59 2.44 2.68 0.48", "O 127 (In3Ga) 3.80 -1.85 -1.47 -1.39 -1.51 0.57", "O 159 (In3Ga) 3.88 -2.63 -2.77 -2.61 -2.89 0.25"]}, "run_times": ["r²SCAN ground state, with core levels and field gradients, in VASP, 2 runs (177 to 178 atoms): 673 to 693 s each on 16 vCPUs (AMD EPYC).", "LAK ground state, with core levels and field gradients, in VASP (178 atoms): 743 s on 16 vCPUs (Intel Xeon).", "HSE06 ground state, with core levels and field gradients, in VASP (178 atoms): 3,396 s on 16 vCPUs (AMD EPYC)."]}